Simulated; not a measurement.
{"formula": "BaZrTeO6", "space_group": "P-31c", "property": "Bader charges", "method": {"name": "r²SCAN, with Bader's analysis of the density", "program": "our DFT code", "known_error": "In our tests on over 100 crystals, our DFT code's and VASP's mean charges of an element differed by 0.01 e in the median, and by about 0.3 e at most, in perchlorates, where our DFT code's match a calculation with all the electrons."}, "notes": ["A Bader charge is not an oxidation state: in a salt it's usually smaller, and in an alloy it also counts how the atoms share the space.", "Our own script averages the atoms' charges, and gives any maximum of the density on a bond between two like atoms of a non-metal or metalloid to those atoms.", "The values leave out spin–orbit coupling.", "The remaining notes are on the crystal's structure and ground state.", "The gap in r²SCAN is typically 20 to 30% too narrow, by our tests."], "structure": {"cell": {"a": 5.452, "c": 11.33}, "sites": [["Ba", "2b", 0, 0, 0], ["Zr", "2c", "1/3", "2/3", 0.25], ["Te", "2d", "2/3", "1/3", 0.25], ["O", "12i", 0.0236, 0.3977, 0.6527]], "relaxed_in": "r²SCAN", "starting_structure": "a calculated one from the Alexandria database"}, "values": {"mean_charges_e": {"Ba": 1.71, "Zr": 2.67, "Te": 3.42, "O": -1.3}, "mean_basin_volumes_Å3": {"Ba": 26.2, "Zr": 10.4, "Te": 8.6, "O": 16.7}}, "ground_state": {"method": "r²SCAN", "program": "our DFT code", "energy_above_hull_meV_per_atom": 12, "magnetic_order": "none"}, "run_times": {"this_property": ["Our DFT code, r²SCAN single point with Bader charges (18 atoms, 196 k-points): 25 s on 4 vCPUs (AMD EPYC)."]}}